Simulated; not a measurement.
{"material": "amorphous As₃₆Ge₂₄Te₄₀", "family": "selector and phase-change alloys", "design": {"base": "As", "second": "Ge", "second_percent": 24, "third": "Te", "third_percent": 40, "fourth": null, "fourth_percent": 0}, "nominal_atomic_percent": {"As": 36.0, "Ge": 24.0, "Te": 40.0}, "method": "A learned potential (a NEP) cooled 6 melts of about 100 atoms (starting temperature 1200 K) at 0.7 K/ps, under 0.3 GPa, and another, PET-MAD, annealed them. r²SCAN+rVV10 then relaxed each glass's atoms and volume at 0 K. The melts were cooled under a load, which was chosen to bring six trial glasses near their measured densities. So fast a quench leaves more disorder than a real glass has, and the composition may really crystallise or unmix. The cells were relaxed in r²SCAN+rVV10 at one k-point, without spin, first by VASP and then more tightly by our DFT code, which moved a cell's atoms by up to 0.81 Å. The density, the neighbours, the spectrum and HSE06's levels are our DFT code's, of the cells as it left them. The moduli, the formation energy and any dielectric constant are VASP's, of the cells as VASP had left them. A cell counts as relaxed if no force is over 0.15 eV/Å. A learned potential proposes how the ions follow a strain or a field, and directions in which it slides are pinned. That can leave one cell's modulus a fifth too high. The moduli are Voigt's averages, an upper bound. Neighbours are counted within 0.4 Å of the sum of their covalent radii but not across four-membered rings, and their means are over the atoms. The mean bond length averages each kind of bond's median. The formation energy is from the elements' crystals and molecules, whose runs had their own cutoff and k-meshes, with no correction. The electrons' responses are plain r²SCAN's. The spectrum is our DFT code's, of independent electrons on a 2×2×2 mesh, with the empty bands raised by HSE06's shift. Tauc's line is fitted where α is 100,000 to 400,000 per cm. The index is at 1550 nm, from that spectrum alone. The index leaves out the defects' absorption, below the Tauc gap or under 0.25 eV in r²SCAN. A nearly gapless cell's index can be a fifth from the others'. The gap between a cell's HSE06 levels is left out where its gap at Γ in r²SCAN+rVV10 is under 0.25 eV, as such a cell may have a lower state with spin. In plain r²SCAN the mean gap of the cells whose HSE06 gaps are given is 0.48 eV at Γ, but 0.33 eV on the spectrum's mesh, so a gap at Γ can overstate a cell's band gap.", "check_against_measurements": {"summary": "Against measurements on chalcogenide films and glasses, this method's mean error, and its root-mean-square error in a change, were: density 3% low and 4% (32 cases, and 1 with no value); Young's modulus 14% low and 20% (32 cases); index 7% high and 11% (18 cases); dielectric constant κ 4% high and 24% (8 cases, and 2 with no value); Tauc gap 22% low and 29% (27 cases). Over amorphous materials of all sorts, they were 1% high and 2% for 50 bond lengths, and 1% high and 13% for 53 coordination numbers. Between like materials the Tauc gap did no better than predicting no change. There were too few cases to judge dielectric constant κ. No formation energy or thermal conductivity was compared. The check didn't have our DFT code's relaxation, spectra and levels, so the errors with those are untested.", "properties": {"density": {"bar": "met", "least_change_taken_as_resolved": "10%"}, "Young's modulus": {"bar": "missed, with an error in a change of 20%, against a bar of 13% and 44% for predicting no change", "least_change_taken_as_resolved": "22%"}, "refractive index": {"bar": "missed, with an error in a change of 11%, against a bar of 3.5% and 22% for predicting no change", "least_change_taken_as_resolved": "13%"}, "mean bond length": {"bar": "missed, with an error in a change of 2.7% among films, against a bar of 2% and 22% for predicting no change", "least_change_taken_as_resolved": "4%"}, "mean coordination number": {"bar": "missed, with an error in a change of 13% (15% among films), against a bar of 10% and 69% for predicting no change", "least_change_taken_as_resolved": "17%"}}, "failed": {"Tauc gap, between like materials": "an error in a change of 29%, against a bar of 9% and 24% for predicting no change"}}, "density_g_per_cm3": {"mean": 5.192, "standard_error": 0.035, "cells": 6}, "youngs_modulus_gpa": null, "refractive_index": {"mean": 4.137, "standard_error": 0.098, "cells": 6}, "tauc_gap_ev": {"mean": 0.635, "standard_error": 0.067, "cells": 6}, "mean_coordination": {"mean": 2.853, "standard_error": 0.01, "cells": 6}, "mean_bond_length_angstrom": {"mean": 2.574, "standard_error": 0.002, "cells": 6}, "formation_energy_ev_per_atom": {"mean": 0.077, "standard_error": 0.002, "cells": 6}, "reuss_lower_bound_on_youngs_modulus_gpa": null, "neighbours": {"As": {"As": {"number": 1.426, "median_distance_angstrom": 2.488}, "Ge": {"number": 0.935, "median_distance_angstrom": 2.479}, "Te": {"number": 0.667, "median_distance_angstrom": 2.637}}, "Ge": {"As": {"number": 1.403, "median_distance_angstrom": 2.479}, "Ge": {"number": 0.208, "median_distance_angstrom": 2.515}, "Te": {"number": 2.194, "median_distance_angstrom": 2.626}}, "Te": {"As": {"number": 0.6, "median_distance_angstrom": 2.637}, "Ge": {"number": 1.317, "median_distance_angstrom": 2.626}, "Te": {"number": 0.208, "median_distance_angstrom": 2.896}}}, "spectrum": {"note": "Near and below the gap it includes the defect states that so fast a quench leaves. There one cell's transition can dominate, and so coarse a mesh can exaggerate it. Points that those lowest transitions dominate are left out.", "photon_energy_ev": [0.1, 1.1, 1.6, 2.1, 2.6, 3.1, 3.6], "epsilon_2": [0.0, 4.862, 9.191, 11.749, 13.049, 13.746, 13.919]}, "each_cells_hse06_gap_between_levels_at_gamma_ev": [0.701, 0.543, 0.53, null, 0.993, 0.785], "hse06_shift_of_the_spectrum_ev": 0.307, "each_cells_refractive_index": [4.184, 4.524, 3.943, 3.936, 3.96, 4.262], "notes_on_the_results": {"why_null": "Values of youngs_modulus_gpa and reuss_lower_bound_on_youngs_modulus_gpa that aren't known to be sound are left out.", "remarks": ["Cell 1 gave no response to a field. The electrons didn't reach self-consistency.", "Cell 2 gave no response to a field. As VASP had left it, its gap in r²SCAN is under 0.25 eV on the spectrum's finer mesh, which is too narrow for a finite field, and its response is left out.", "Cell 3 gave no response to a field. As VASP had left it, its gap in r²SCAN is under 0.25 eV, which is too narrow for a finite field.", "Cell 4 gave no response to a field. As VASP had left it, its gap in r²SCAN is under 0.25 eV, which is too narrow for a finite field.", "HSE06's highest filled and lowest empty levels at Γ may be a defect's.", "HSE06's shift is how much further apart it puts the six levels on each side of the gap, on average, than r²SCAN does.", "Tauc's line is fitted to the cells' mean r²SCAN spectrum of independent electrons, raised by HSE06's shift, where α is 100,000 to 400,000 cm⁻¹.", "The cells that have a spectrum have a mean density of 5.192 g/cm³.", "These cells' mean spectrum absorbs at the index's wavelength (α is about 30,000 cm⁻¹), so that figure is the real part."]}, "run_times": ["melt and quench on a learned NEP in LAMMPS, and an anneal on PET-MAD-S 1.6, 6 runs (100 atoms): 1,053 to 1,197 s each on 4 vCPUs (AMD EPYC).", "r²SCAN+rVV10 relaxation in our DFT code, 6 runs (100 atoms): 65 to 136 s each on 8 vCPUs (AMD EPYC).", "r²SCAN optical spectrum and HSE06 levels in our DFT code, 6 runs (100 atoms): 115 to 181 s each on 16 vCPUs (AMD EPYC, Intel Xeon)."]}